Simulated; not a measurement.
{"material": "amorphous SiO₂/largely crystalline HfO₂ with an oxide layer of 50% Ba and 50% Tl", "family": "dipole layers between amorphous silica and largely crystalline hafnia", "design": {"dopant": "Tl", "codopant": "Ba", "share": 50}, "added_cations_1e14_per_cm2": {"Ba": 3.63, "Tl": 3.63}, "method": "Learned potentials made this structure. NEP89 quenched the two films, and PET-MAD relaxed them, and then, with every mass set to 25 u, melted the middle of the stack at 5000 K, held it at 3200 K for 4.5 ps, cooled it to 1400 K in 9 ps and then to 100 K, and relaxed it. r²SCAN at 500 eV (PAW, Γ point, dipole correction) then relaxed it for up to 12 steps, towards 0.12 eV/Å. Atoms tagged 0 stayed where the potentials put them, and those tagged 2 moved as one body. The undoped stacks' and crystalline oxides' values were calculated beforehand in the DFT code, with the same PAW files. A threshold shift is the vacuum step of a blank, which is the same stack with a layer of HfO₂, less this stack's.", "check_against_measurements": "This method missed its check: for six elements, differences between mean shifts were 0.32 V off, where 0.25 was allowed and predicting no change gives 0.44. That supports a large change's direction, and not its size. The other quantities are unchecked. No measured shift was compared for Ba. No measured shift was compared for Tl.", "limits": "There is no silicon channel, gate metal or fixed charge, and the layer was put at the interface by hand. The potentials have no explicit long-range electrostatics. PET-MAD's energies favour large dipoles more than r²SCAN's do, so it probably exaggerates differences between layers. The slab's free faces can set its gap. The melt's height is fixed by an assumed volume for each oxide, which the added thickness mostly repeats.", "note": "This is one small glass. Its step scatters from glass to glass by 0.6 to 1.2 V, depending on the layer, so only the mean of many is a prediction. A state's shares are as the DFT code divides it among the atoms, and another division would give other shares.", "zero_of_the_shifts": "The blank only adds HfO₂ to HfO₂, which should shift nothing, yet its vacuum step lies 0.26 ± 0.05 V from that of the stack with no layer, for an unknown cause. So the zero of these shifts is unsure by about that much, and those from the blank were mostly more negative than the measured ones.", "threshold_shift_of_all_cells_V": {"mean": -1.198, "standard_error": 0.087, "cells": 123, "mean_from_the_stack_with_no_layer": -0.944}, "r2SCAN": {"vacuum_step_hafnia_less_silica_eV": 0.775, "slab_gap_eV": 2.766, "highest_filled_state_shares": {"O": 0.95, "Si": 0.0, "Hf": 0.04, "Ba": 0.0, "Tl": 0.0}, "lowest_empty_state_shares": {"O": 0.3, "Si": 0.02, "Hf": 0.02, "Ba": 0.07, "Tl": 0.59}, "threshold_shift_V": -1.782, "largest_force_left_eV_per_angstrom": 0.095, "dopants": {"Ba": {"effective_coordination_number": 5.42, "oxygen_bond_angstrom": 2.663, "share_of_its_oxygens_on_Si": 0.26, "share_of_its_oxygens_on_Hf": 0.84}, "Tl": {"effective_coordination_number": 3.78, "oxygen_bond_angstrom": 2.605, "share_of_its_oxygens_on_Si": 0.73, "share_of_its_oxygens_on_Hf": 0.27}}, "Si_O_Si_bridges": 45, "oxygens_on_one_Si": 6, "O_O_bonds": 0}, "structure_from_the_learned_potentials": {"cell_angstrom": [10.5, 10.5, 29.0], "elements": "O Si O Si O O O O O O Si O Si O O O O Si O Si O O O Si O O Si O O O O Si Si Si O O Si O Si O O O O O O O Si Si Si O Si O Si Si O Si O O O O Si O Si Si O O O O O O Si O O Hf O O Hf Hf Hf Hf O Hf O O Hf O Hf Hf Hf Hf O Hf O O O Hf O O Hf Hf O O O O O O O O O O O Hf Hf O O O O O Hf O Hf Hf O Hf Hf O O O Hf O O O O O O O Hf O O O O O O O O Ba Ba O Tl O O Ba Tl Tl O O Ba Tl", "tags": "01110011101001001010010001100110000011100011000111010000011110111111101121121222211212222111122112211222212212121121222121121112222112111112121111111111111111", "positions_angstrom": [[3.092, 1.121, 7.477], [0.474, 8.321, 11.557], [5.285, 5.936, 9.695], [5.778, 9.024, 10.716], [2.183, 6.984, 5.685], [3.866, 6.94, 7.726], [1.815, 2.512, 9.146], [0.074, 7.268, 10.39], [2.883, 0.851, 11.728], [9.058, 6.115, 8.395], [2.829, 10.002, 10.821], [5.565, 9.463, 7.318], [1.804, 0.98, 8.442], [0.369, 4.718, 9.557], [3.583, 2.873, 5.663], [0.832, 9.074, 6.324], [0.45, 1.446, 12.411], [8.568, 6.41, 6.884], [1.923, 10.311, 9.509], [7.041, 9.083, 7.88], [3.903, 4.361, 7.96], [0.268, 7.666, 13.027], [1.005, 6.893, 7.997], [4.42, 4.039, 6.445], [9.868, 6.897, 5.995], [5.499, 7.693, 11.575], [6.937, 1.124, 11.657], [9.535, 0.22, 5.316], [8.294, 2.97, 7.945], [2.529, 2.407, 13.9], [4.324, 9.645, 10.324], [8.001, 0.454, 5.849], [0.483, 0.132, 6.051], [3.167, 1.306, 5.872], [6.786, 10.088, 5.111], [8.024, 4.979, 6.262], [1.727, 3.927, 9.956], [7.171, 5.736, 11.531], [8.256, 4.626, 12.014], [7.524, 7.674, 7.126], [7.779, 2.079, 5.67], [0.487, 0.898, 7.497], [6.809, 8.863, 9.466], [9.528, 5.535, 12.507], [7.997, 10.326, 7.378], [5.934, 3.531, 6.652], [3.774, 6.914, 6.082], [8.427, 2.553, 9.564], [1.976, 2.027, 12.475], [2.061, 8.755, 11.521], [7.532, 3.424, 6.594], [4.684, 5.168, 12.196], [3.947, 5.738, 8.833], [5.308, 9.598, 5.721], [4.627, 8.132, 5.37], [0.841, 7.464, 6.473], [4.285, 0.281, 5.304], [9.659, 1.526, 10.012], [6.513, 10.037, 11.735], [10.094, 9.684, 11.344], [9.823, 0.781, 11.473], [4.343, 5.45, 5.618], [0.006, 6.254, 9.121], [5.626, 6.085, 11.303], [8.527, 3.788, 10.612], [10.154, 5.837, 15.135], [1.914, 3.417, 11.517], [2.761, 5.24, 9.866], [8.439, 1.007, 12.32], [1.712, 0.873, 5.239], [9.72, 6.593, 13.75], [7.117, 1.656, 10.085], [3.713, 3.126, 21.883], [6.527, 8.439, 18.549], [7.791, 4.827, 20.224], [8.913, 8.372, 23.837], [1.25, 8.471, 18.593], [10.21, 3.121, 23.465], [2.299, 8.374, 22.364], [4.962, 3.122, 23.467], [6.434, 10.122, 22.075], [6.572, 1.33, 18.38], [7.806, 10.115, 18.297], [8.962, 6.62, 21.879], [9.156, 10.142, 19.79], [8.913, 1.374, 23.837], [10.21, 6.621, 23.465], [10.211, 10.12, 23.466], [7.547, 1.371, 22.362], [8.559, 6.773, 16.422], [2.553, 1.366, 20.264], [3.896, 3.152, 19.681], [7.805, 3.102, 18.266], [8.962, 10.12, 21.88], [3.664, 8.374, 23.84], [6.559, 4.822, 18.529], [2.543, 10.162, 18.2], [3.664, 4.878, 23.841], [2.298, 4.874, 22.366], [3.85, 6.578, 19.698], [0.049, 10.162, 18.224], [0.854, 4.872, 23.887], [3.664, 1.375, 23.84], [8.914, 4.873, 23.838], [1.185, 6.623, 22.076], [10.356, 8.335, 20.06], [8.964, 3.122, 21.879], [6.107, 8.371, 23.885], [5.305, 6.566, 18.112], [6.435, 3.121, 22.076], [10.252, 4.91, 19.582], [4.961, 10.121, 23.466], [1.212, 1.317, 18.697], [10.342, 1.389, 20.173], [6.106, 1.371, 23.888], [7.827, 3.745, 13.263], [1.184, 3.122, 22.078], [1.185, 10.124, 22.077], [7.548, 4.871, 22.362], [7.81, 1.359, 20.175], [2.297, 1.373, 22.366], [9.256, 6.612, 19.799], [7.804, 6.642, 18.425], [7.547, 8.372, 22.362], [3.954, 10.126, 19.721], [2.622, 4.859, 20.129], [5.059, 1.386, 19.838], [3.713, 10.123, 21.882], [4.961, 6.621, 23.465], [6.434, 6.621, 22.075], [3.713, 6.624, 21.881], [5.097, 4.862, 19.942], [7.043, 8.144, 16.487], [0.856, 8.372, 23.889], [10.403, 2.689, 17.939], [5.025, 8.351, 19.946], [9.234, 3.122, 19.712], [6.66, 1.3, 16.27], [2.579, 6.981, 18.12], [0.856, 1.371, 23.889], [2.509, 8.426, 20.235], [6.106, 4.87, 23.887], [5.277, 10.088, 18.075], [7.437, 5.153, 16.427], [8.49, 7.484, 14.351], [7.183, 9.784, 14.639], [1.266, 4.904, 17.492], [5.823, 1.913, 12.437], [4.686, 2.804, 10.366], [7.792, 8.429, 20.23], [2.661, 2.701, 18.046], [8.639, 2.987, 15.781], [2.512, 5.261, 13.351], [5.62, 3.757, 14.002], [5.284, 3.187, 18.024], [10.204, 7.157, 17.721], [3.978, 1.622, 16.151], [4.956, 6.755, 15.845]]}, "structure_after_r2SCAN": {"cell_angstrom": [10.5, 10.5, 29.0], "elements": "O Si O Si O O O O O O Si O Si O O O O Si O Si O O O Si O O Si O O O O Si Si Si O O Si O Si O O O O O O O Si Si Si O Si O Si Si O Si O O O O Si O Si Si O O O O O O Si O O Hf O O Hf Hf Hf Hf O Hf O O Hf O Hf Hf Hf Hf O Hf O O O Hf O O Hf Hf O O O O O O O O O O O Hf Hf O O O O O Hf O Hf Hf O Hf Hf O O O Hf O O O O O O O Hf O O O O O O O O Ba Ba O Tl O O Ba Tl Tl O O Ba Tl", "tags": "01110011101001001010010001100110000011100011000111010000011110111111101121121222211212222111122112211222212212121121222121121112222112111112121111111111111111", "positions_angstrom": [[3.092, 1.121, 7.477], [0.62, 8.337, 11.483], [5.327, 5.957, 9.599], [5.828, 9.086, 10.72], [2.183, 6.984, 5.685], [3.866, 6.94, 7.726], [1.795, 2.513, 9.131], [0.099, 7.374, 10.295], [2.854, 0.9, 11.705], [9.058, 6.115, 8.395], [2.907, 10.067, 10.783], [5.565, 9.463, 7.318], [1.804, 0.98, 8.442], [0.391, 4.741, 9.52], [3.583, 2.873, 5.663], [0.832, 9.074, 6.324], [0.431, 1.526, 12.401], [8.568, 6.41, 6.884], [1.956, 10.307, 9.486], [7.041, 9.083, 7.88], [3.903, 4.361, 7.96], [0.558, 7.52, 12.875], [1.005, 6.893, 7.997], [4.42, 4.039, 6.445], [9.868, 6.897, 5.995], [5.448, 7.727, 11.473], [6.946, 1.112, 11.723], [9.535, 0.22, 5.316], [8.294, 2.97, 7.945], [2.486, 2.499, 13.849], [4.421, 9.803, 10.304], [8.001, 0.454, 5.849], [0.483, 0.132, 6.051], [3.167, 1.306, 5.872], [6.786, 10.088, 5.111], [8.024, 4.979, 6.262], [1.736, 3.942, 9.924], [7.3, 5.909, 11.287], [8.287, 4.716, 11.778], [7.524, 7.674, 7.126], [7.779, 2.079, 5.67], [0.487, 0.898, 7.497], [6.851, 8.9, 9.462], [9.694, 5.468, 12.112], [7.997, 10.326, 7.378], [5.934, 3.531, 6.652], [3.774, 6.914, 6.082], [8.401, 2.486, 9.534], [1.957, 2.094, 12.431], [2.201, 8.766, 11.435], [7.532, 3.424, 6.594], [4.853, 5.182, 12.087], [3.947, 5.738, 8.833], [5.308, 9.598, 5.721], [4.627, 8.132, 5.37], [0.841, 7.464, 6.473], [4.285, 0.281, 5.304], [9.656, 1.481, 9.985], [6.601, 10.014, 11.773], [10.211, 9.703, 11.428], [9.845, 0.79, 11.465], [4.343, 5.45, 5.618], [0.004, 6.27, 9.116], [5.721, 6.152, 11.187], [8.492, 3.794, 10.446], [10.263, 5.556, 14.722], [1.909, 3.459, 11.477], [2.77, 5.264, 9.864], [8.483, 1.041, 12.328], [1.712, 0.873, 5.239], [9.922, 6.437, 13.403], [7.119, 1.608, 10.12], [3.862, 3.037, 21.216], [6.681, 8.342, 17.952], [7.967, 4.724, 19.581], [9.063, 8.284, 23.171], [1.385, 8.388, 17.927], [10.36, 3.033, 22.799], [2.448, 8.285, 21.698], [5.112, 3.033, 22.8], [6.583, 10.033, 21.408], [6.735, 1.3, 17.801], [7.983, 10.044, 17.58], [9.112, 6.532, 21.213], [9.321, 10.06, 19.126], [9.063, 1.286, 23.17], [10.36, 6.532, 22.798], [10.361, 10.032, 22.8], [7.697, 1.283, 21.695], [8.641, 6.595, 15.904], [2.7, 1.258, 19.591], [4.047, 3.054, 19.037], [7.989, 3.019, 17.657], [9.112, 10.032, 21.213], [3.814, 8.286, 23.174], [6.7, 4.727, 17.922], [2.706, 10.059, 17.505], [3.813, 4.79, 23.175], [2.447, 4.786, 21.699], [4.003, 6.488, 19.054], [0.193, 10.066, 17.495], [1.004, 4.783, 23.221], [3.813, 1.286, 23.173], [9.063, 4.785, 23.172], [1.335, 6.535, 21.41], [10.523, 8.279, 19.414], [9.114, 3.033, 21.212], [6.256, 8.282, 23.219], [5.43, 6.489, 17.473], [6.585, 3.033, 21.41], [10.421, 4.826, 18.921], [5.111, 10.032, 22.8], [1.384, 1.222, 18.016], [10.51, 1.279, 19.489], [6.256, 1.283, 23.222], [7.8, 3.915, 13.045], [1.334, 3.033, 21.412], [1.334, 10.035, 21.411], [7.698, 4.783, 21.695], [7.974, 1.25, 19.518], [2.447, 1.284, 21.699], [9.44, 6.527, 19.172], [7.928, 6.528, 17.859], [7.697, 8.284, 21.696], [4.094, 10.029, 19.074], [2.762, 4.783, 19.413], [5.203, 1.276, 19.208], [3.862, 10.034, 21.215], [5.111, 6.532, 22.799], [6.584, 6.533, 21.408], [3.863, 6.536, 21.215], [5.241, 4.789, 19.33], [7.176, 8.0, 15.939], [1.005, 8.284, 23.223], [10.583, 2.603, 17.29], [5.175, 8.266, 19.32], [9.415, 3.043, 19.082], [6.858, 1.346, 15.717], [2.762, 6.95, 17.39], [1.005, 1.282, 23.223], [2.656, 8.328, 19.551], [6.256, 4.782, 23.221], [5.431, 9.983, 17.423], [7.546, 4.973, 15.876], [8.703, 7.355, 13.921], [8.122, 9.917, 14.821], [1.482, 4.768, 16.888], [5.845, 1.902, 12.509], [4.772, 2.947, 10.604], [7.965, 8.373, 19.563], [2.852, 2.571, 17.39], [8.964, 2.94, 15.205], [2.753, 5.303, 13.3], [5.785, 4.077, 14.243], [5.46, 3.085, 17.451], [10.334, 7.078, 17.114], [4.212, 1.306, 15.544], [4.474, 7.5, 15.562]]}, "run_times": ["melt and quench of 2 cells with the learned potential PET-MAD, 64 runs (158 atoms): 1,939 to 5,186 s each on 4 vCPUs (AMD EPYC, Intel Xeon).", "r²SCAN relaxation, 123 runs (158 atoms): 122 to 1,612 s each on 16 vCPUs (AMD EPYC, Intel Xeon).", "HSE06 single point, 4 runs (158 atoms): 371 to 1,193 s each on 16 vCPUs (AMD EPYC, Intel Xeon)."]}